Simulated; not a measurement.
{"material": "amorphous Nb₄₀Hf₃₀La₂₀Ti₁₀ oxide", "nominal_atomic_percent": {"Hf": 9.68, "La": 6.45, "Nb": 12.9, "O": 67.74, "Ti": 3.23}, "how_its_cells_were_made": "The learned potential PET-MAD-S 1.6 cooled 6 melts of about 101 atoms (starting temperature 4000 to 4500 K) at 88 to 98 K/ps, with its pressure corrected to DFT's, to 45% of their starting temperature, and then to 300 K in a few ps. VASP, in r²SCAN+rVV10 without spin, then relaxed each glass's atoms and volume at 0 K. Springs kept the hot anions from pairing. So fast a quench leaves more disorder than a real glass has, and the composition may really crystallise or unmix.", "cell": "Number 4 of 6. One cell's values scatter about the glass's.", "atoms_in_the_cell": {"Hf": 10, "La": 7, "Nb": 13, "O": 69, "Ti": 3}, "structure": {"method": "A learned potential's quench, last relaxed in r²SCAN+rVV10 by our DFT code.", "cubic_cell_side_angstrom": 11.171, "positions_angstrom": {"Hf": [[1.04, 8.05, 2.62], [7.56, 3.22, 7.64], [5.88, 4.98, 9.89], [2.56, 9.34, 8.67], [3.87, 9.24, 1.82], [3.93, 4.72, 7.26], [4.24, 1.71, 0.85], [3.26, 3.96, 3.45], [1.35, 0.06, 0.31], [1.88, 6.54, 5.41]], "La": [[9.5, 4.71, 10.44], [3.9, 9.81, 5.28], [9.93, 0.66, 8.65], [10.68, 3.88, 6.77], [8.8, 6.76, 5.37], [6.87, 7.0, 1.35], [2.88, 6.2, 10.97]], "Nb": [[2.06, 1.3, 6.71], [6.91, 1.79, 10.48], [0.61, 6.74, 8.21], [5.35, 6.76, 4.35], [0.67, 4.79, 2.05], [8.35, 7.96, 9.1], [11.15, 9.61, 5.82], [1.72, 3.24, 9.71], [7.87, 1.98, 4.87], [6.77, 10.75, 2.47], [5.75, 10.08, 10.26], [0.45, 1.45, 3.9], [9.53, 9.26, 1.48]], "O": [[5.11, 0.71, 10.11], [11.08, 10.84, 4.31], [7.16, 6.54, 3.79], [10.13, 5.12, 3.56], [3.24, 4.23, 9.35], [0.6, 4.91, 8.78], [2.51, 9.44, 3.23], [10.78, 1.11, 10.89], [11.12, 6.25, 6.37], [1.63, 7.65, 9.53], [9.22, 9.5, 8.78], [3.26, 11.06, 1.04], [5.08, 5.91, 0.3], [0.91, 4.15, 11.11], [2.97, 10.95, 7.37], [0.3, 11.09, 6.98], [9.98, 6.81, 8.97], [7.76, 9.12, 2.46], [6.44, 8.79, 9.04], [10.11, 8.11, 2.8], [2.39, 6.12, 7.39], [0.82, 8.25, 4.69], [5.69, 3.95, 8.02], [1.32, 10.55, 9.66], [9.04, 1.94, 6.33], [7.46, 3.68, 9.76], [7.6, 3.44, 3.72], [2.38, 0.77, 4.91], [1.44, 6.12, 3.44], [5.4, 3.06, 10.98], [4.85, 5.12, 3.59], [7.45, 0.33, 4.06], [7.44, 10.98, 10.57], [1.14, 8.52, 7.21], [2.61, 4.7, 1.7], [7.47, 1.41, 8.69], [3.19, 2.71, 7.06], [7.64, 7.28, 7.47], [4.97, 7.75, 2.75], [0.93, 2.15, 8.36], [4.0, 2.35, 2.65], [9.5, 9.0, 5.98], [9.83, 2.04, 3.48], [8.26, 5.12, 1.35], [10.34, 3.55, 1.48], [3.94, 9.3, 10.16], [2.85, 4.69, 5.37], [7.47, 6.27, 10.1], [5.14, 10.4, 3.24], [9.05, 11.14, 1.73], [0.33, 6.39, 1.19], [8.48, 4.65, 6.51], [8.42, 2.23, 0.47], [4.84, 6.28, 8.68], [1.24, 3.31, 3.4], [4.15, 8.66, 7.47], [6.18, 1.01, 1.33], [6.49, 2.34, 6.0], [0.52, 2.17, 5.68], [2.53, 7.94, 1.2], [3.49, 7.54, 4.93], [5.22, 5.97, 6.22], [2.45, 1.91, 10.88], [5.93, 8.3, 5.62], [0.26, 9.62, 1.16], [0.64, 1.1, 2.0], [9.55, 3.15, 8.62], [8.78, 8.3, 0.07], [5.8, 9.45, 0.87]], "Ti": [[8.94, 4.14, 2.68], [5.61, 7.56, 7.37], [9.94, 1.56, 1.29]]}}, "density": {"method": "The volume that VASP's r²SCAN+rVV10 gave after the learned potential's quench.", "known_error": "It was 4% from the measured density (root mean square) in 45 oxide glasses and dense films.", "g_per_cm3": 6.21}, "thermal_conductivity": {"method": "Calculated by the harmonic theory of Allen and Feldman, in r²SCAN+rVV10 without spin, by our plane-wave PAW DFT code. That relaxed the cell's atoms again at its volume, to 0.003 eV/Å, and found its force constants by perturbation theory, at 500 eV and Γ. They were interpolated to 4×4×4 wavevectors, with the long-ranged forces of the Born charges. A mode's diffusivity sums its couplings to the others by the heat flux, and we gave that sum's delta function a Gaussian's standard deviation of 1 meV, which is four spacings of the lower half of the modes. The modes have Bose–Einstein statistics, and the structure is frozen at every temperature. Anharmonicity, the long free paths of sound waves, any electrons' heat and a film's interfaces are left out.", "known_error": "It usually reads low, and it failed its check on films. For about 55 bulk oxide glasses at room temperature, it gave a median 0.8 of the measured value, and 0.65 to 1.1 for eight in ten. About a quarter of those were measured as diffusivities, which we multiplied by our own heat capacities. For 19 oxide and nitride films the median was 0.8 too, but that range was 0.5 to 1.6, and it predicted the changes between one laboratory's films no better than assuming none. In–Zn and In–Ga–Zn oxides read 0.45 to 0.75, and no oxide of Hf or Zr could be checked. Other temperatures are nearly unchecked, and the cold values can be much lower still, as Si₃N₄'s was at 100 K.", "at_300_k_w_per_m_k": 0.78, "along_x_y_and_z_at_300_k_w_per_m_k": [0.726, 0.809, 0.804], "by_temperature_w_per_m_k": {"100 K": 0.395, "150 K": 0.541, "200 K": 0.648, "250 K": 0.724, "300 K": 0.78, "400 K": 0.849, "500 K": 0.888, "600 K": 0.912}}, "dielectric_response": {"method": "Perturbation theory in r²SCAN+rVV10 by our DFT code, on a shifted 2×2×2 mesh, with the ions' part from the harmonic modes at Γ. One soft mode can dominate that part in a cell.", "known_error": "These weren't themselves checked against measurements. In 356 oxide cells both constants were a median 2% above those of a method in VASP, whose static constant erred by about 25% against measured oxides. That one was 1.6 to 1.8 times too high for five of nine films with much La or Zr, and only 0.4 to 0.6 of the four highest measured constants, those of Nb₂O₅, SrTa₂O₆, LaLuO₃ and a bismuth borate.", "electronic_dielectric_constant": 4.52, "static_dielectric_constant": 23.7, "mean_born_charges_e": {"Hf": 5.25, "La": 4.4, "Nb": 5.94, "O": -2.53, "Ti": 4.72}}, "run_times": ["r²SCAN+rVV10 relaxation, perturbation theory with a field and Allen–Feldman sums in our DFT code (102 atoms): 761 s on 16 vCPUs (AMD EPYC)."]}